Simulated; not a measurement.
{"molecule": "Ru(C6H6)", "what": "How (benzene)ruthenium ionises, takes up an electron and breaks into ions, in the gas", "formula": "C6H6Ru", "ligands": {"C6H6": "benzene"}, "about": "Each species is calculated as one molecule in vacuum, in its lowest form found. Molecules are chosen to fill series, and some have never been made.", "series": ["The ions of M(C6H6), in the gas", "The ions of RuL (L neutral), in the gas", "Ions by the loss of C6H6 from M(C6H6), in the gas", "Ions by the loss of L from RuL (L neutral), in the gas"], "method": {"program": "PySCF 2.15.1, with density fitting. Our own code converges most of its orbitals, by direct minimisation, moves the atoms, and does some of its sums in a faster order.", "structures": "Relaxed in ωB97X-D3(BJ) and def2-TZVP (def2-SVP on C and H past 12 atoms), with core potentials beyond Kr, and with diffuse s and p functions for an anion. Differences of its forces gave the harmonic vibrations. Hirshfeld's charges and spins rest on spherical, spin-restricted Hartree–Fock atoms in their ground configurations, with fractional fillings.", "search": "A neutral's shapes, conformers and spins were searched with the learned potential OrbMol-v2, and then with DFT. Each ion was relaxed in its likely spins, first in def2-SVP, from the neutral's structure, from forms that the potential proposed and, with up to 8 atoms, from stretched and bent ones. It's the lowest form that any start reached, even if its bonds changed. Other isomers weren't searched for, and may lie lower.", "energies": "Differences of single points on those structures, with all electrons and scalar relativity (X2C), in x2c-TZVPPall with diffuse s, p and d functions (on H, x2c-TZVPall with a diffuse s). Each electronic state is the lowest found in ωB97X-D3(BJ), and the other methods start from it. Open shells are unrestricted, and so is a singlet where that was found to lower it. The main method is ωB97M-V, whose VV10 term is added after convergence, and B2GP-PLYP is a double hybrid. Each species has the spin that is lowest in ωB97M-V, unless all three other functionals put another lower. PBE0, and r²SCAN more so, tend to spread a hole or an extra electron too widely, which makes such ions too stable. An anion counts only if it holds its electron, in ωB97M-V and at its own structure, since the energy of one that doesn't depends on the basis.", "CCSD(T)": "On BHandHLYP's determinant of the same state, in x2c-QZVPPall with diffuse s to f functions (on H, x2c-TZVPPall with diffuse s and p). The empty orbitals are cut to the natural ones with fillings over about 10⁻⁴, and MP2 adds the rest. The valence is correlated, with the outer core of groups 1 to 12 and the filled d shell of groups 13 and 14. It isn't extrapolated to a complete basis.", "shared_terms": "Every method's value includes the same spin–orbit shift, from two-component X2C with Boettger's screening, in a split-valence basis, with 30% exact and 70% non-collinear Slater exchange, whose spin part is scaled where a transition metal's spin would otherwise change. In tests that scaling itself lowered a state by up to 0.14 eV (2% of an ionisation energy), and which states had it isn't recorded. The shift can also miss much of a degenerate level's lowering, which matters most in small radicals of heavy metals. Adiabatic values and thresholds are for 0 K, with the same unscaled zero-point energies. Vertical ones have none. An affinity is positive where the anion lies below the neutral.", "neutrals_whose_search_was_refined_in_PBE0-D3(BJ)_in_dft": ["Ru(C6H6)", "C6H6"]}, "checks_against_measurements": ["On 24 measured vertical ionisation energies of transition metals' compounds (d⁰ and d¹⁰ halides and oxides, metallocenes and two carbonyls), ωB97M-V is off by a mean of 0.22 eV (2.3%), which passes the limit of 5% that was set beforehand, as do its trends. It had no case like this one, so this counts as unchecked.", "On 23 measured adiabatic ionisation energies of transition metals' compounds (small oxides, carbonyls, Cp compounds and three monofluorides), ωB97M-V is off by a mean of 0.22 eV (2.9%), which passes the limit of 5% that was set beforehand, as do its trends. It had no case like this one, so this counts as unchecked.", "On 36 measured adiabatic electron affinities of transition metals' compounds (mostly oxides and carbonyls, with only two halides), ωB97M-V is off by a mean of 0.20 eV (9.8%), which passes the limit of 12% that was set beforehand, as do its trends. It had no case like this one, so this counts as unchecked.", "On 14 measured vertical detachment energies (two thirds of them of metal halides' closed-shell anions), ωB97M-V is off by a mean of 0.13 eV (2.7%), but that is too few to judge. It gave no value for 1 more. Its mean signed error is -2.0%, and its largest is 0.22 eV. Its differences between related molecules are 17% off, and 5 of the 5 that are clearly not zero have the right sign. The other methods' mean errors are PBE0-D3(BJ) 11.1% on 14, r²SCAN-D4 15.0% on 14, B2GP-PLYP-D3(BJ) 5.4% on 14, CCSD(T) 1.2% on 14.", "On 16 measured thresholds of dissociative ionisation (of halomethanes, three hydrides and three carbonyls), ωB97M-V is off by a mean of 0.25 eV (2.1%), which passes the limit of 3% that was set beforehand, as do its trends. It had no case like this one, so this counts as unchecked.", "Vertical affinities and the other thresholds have no check of their own."], "check_of_the_search": "120 of these molecules, of up to 25 atoms, were drawn at random and calculated again from other starts, with twice the search. Of 63 main-group ones, 59 kept their ionisation energies and adiabatic affinity within 0.05 eV (about 0.5% of an ionisation energy), and in 1 a value changed by over 0.2 eV or only one search found the ion. Of 57 with a transition metal, 54 kept their ionisation energies and adiabatic affinity within 0.05 eV (about 0.5% of an ionisation energy), and in none a value changed by over 0.2 eV or only one search found the ion.", "check_in_a_second_code": "Psi4 1.11 repeated ωB97M-V's single points for 56 small molecules drawn at random, from its own first guess and with no search for the electronic state. Of 99 adiabatic ionisation energies and affinities, 88 agree within 0.02 eV (about 0.2% of an ionisation energy, or 1% of an affinity), and 9 differ by over 0.1 eV. In 8 of those Psi4's total energies are the higher, as they would be if it stopped in a higher state. The median difference is 0.3 meV. ", "doubts": ["One determinant may give only part of the spin–orbit lowering of the free Ru, so thresholds that produce it may be too high.", "One determinant may give only part of the spin–orbit lowering of the free Ru⁺, so thresholds that produce it may be too high.", "One determinant may give only part of the spin–orbit lowering of the free Ru⁻, so thresholds that produce it may be too high.", "Some of these results are doubtful; see the notes after them."], "ionisation": {"vertical_ionisation_energy": {"eV": {"ωB97M-V": 6.17, "PBE0-D3(BJ)": 6.31, "r²SCAN-D4": 6.37, "B2GP-PLYP-D3(BJ)": 6.42, "CCSD(T)": 6.31}, "agreement": "They agree on its sign, and span 0.25 eV (4% of ωB97M-V's).", "of_which_eV": {"spin–orbit": -0.08}}, "adiabatic_ionisation_energy": {"eV": {"ωB97M-V": 6.14, "PBE0-D3(BJ)": 6.27, "r²SCAN-D4": 6.33, "B2GP-PLYP-D3(BJ)": 6.37, "CCSD(T)": 6.28}, "agreement": "They agree on its sign, and span 0.23 eV (4% of ωB97M-V's).", "of_which_eV": {"zero-point": 0.05, "spin–orbit": -0.02}}, "the_ion's_relaxation_from_the_neutral's_structure_in_ωB97M-V_eV": -0.12, "the_orbital_that_is_emptied_in_ωB97M-V": {"percent_on": {"Ru 4d": 71, "C 2p": 26}, "rms_radius_Å": 1.6, "without_that_electron_it_is_a": "doublet"}}, "attachment": {"vertical_electron_affinity": {"eV": {"ωB97M-V": 0.21, "PBE0-D3(BJ)": 0.39, "r²SCAN-D4": 0.59, "B2GP-PLYP-D3(BJ)": 0.43, "CCSD(T)": 0.55}, "agreement": "They agree on its sign, and span 0.38 eV (181% of ωB97M-V's).", "of_which_eV": {"spin–orbit": 0.0}}, "adiabatic_electron_affinity": {"eV": {"ωB97M-V": 0.26, "PBE0-D3(BJ)": 0.45, "r²SCAN-D4": 0.65, "B2GP-PLYP-D3(BJ)": 0.48, "CCSD(T)": 0.61}, "agreement": "They agree on its sign, and span 0.39 eV (150% of ωB97M-V's).", "of_which_eV": {"zero-point": 0.05, "spin–orbit": 0.0}}, "anion's_vertical_detachment_energy": {"eV": {"ωB97M-V": 0.21, "PBE0-D3(BJ)": 0.4, "r²SCAN-D4": 0.6, "B2GP-PLYP-D3(BJ)": 0.44, "CCSD(T)": 0.56}, "agreement": "They agree on its sign, and span 0.39 eV (186% of ωB97M-V's).", "of_which_eV": {"spin–orbit": 0.0}}, "the_ion's_relaxation_from_the_neutral's_structure_in_ωB97M-V_eV": 0.0, "the_extra_electron's_orbital_in_the_relaxed_anion_in_ωB97M-V": {"percent_on": {"Ru 5s": 81, "beyond the free atoms' filled and partly filled shells": 15}, "rms_radius_Å": 2.9, "without_that_electron_it_is_a": "triplet"}}, "breaking": {"a_threshold_is": "The least energy that an electron has to bring, for two parts at rest in their lowest forms. An ion can appear later than that, since no barrier or rate of breaking is calculated, and attachment happens only at the molecule's resonances, which aren't calculated either. A negative threshold means that the step gives out energy. To break a bond into neutrals or an ion pair, an electron usually has to excite the molecule first, which can take several eV more than the energy given. Only the breaks that are listed were calculated, and another, such as one within a ligand or the loss of H2 or HX, may need less.", "breaks": [{"parts": [{"species": "Ru", "name": "ruthenium atom", "spins": {"Ru": "quintet", "Ru⁺": "quartet", "Ru⁻": "quartet"}, "in_ωB97M-V_eV": {"adiabatic ionisation energy": 6.88, "adiabatic electron affinity": 0.95}}, {"species": "C6H6", "name": "benzene", "spins": {"C6H6": "singlet", "C6H6⁺": "doublet"}, "in_ωB97M-V_eV": {"adiabatic ionisation energy": 9.08}, "notes": ["No form of C6H6⁻ was found that holds its electron and lies less than 1 eV above C6H6, in ωB97X-D3(BJ) and without zero-point energy."]}], "thresholds": [{"bond dissociation energy at 0 K": "Ru(C6H6) → Ru + C6H6", "eV": {"ωB97M-V": 1.91, "PBE0-D3(BJ)": 1.77, "r²SCAN-D4": 1.9, "B2GP-PLYP-D3(BJ)": 2.09, "CCSD(T)": 2.05}, "agreement": "They agree on its sign, and span 0.32 eV (17% of ωB97M-V's).", "of_which_eV": {"zero-point": -0.04, "spin–orbit": -0.03}}, {"dissociative ionisation": "e⁻ + Ru(C6H6) → Ru⁺ + C6H6 + 2 e⁻", "eV": {"ωB97M-V": 8.79, "PBE0-D3(BJ)": 9.08, "r²SCAN-D4": 9.41, "B2GP-PLYP-D3(BJ)": 9.24, "CCSD(T)": 9.26}, "agreement": "They agree on its sign, and span 0.62 eV (7% of ωB97M-V's).", "of_which_eV": {"zero-point": -0.04, "spin–orbit": -0.18}, "dissociation_energy_of_Ru(C6H6)⁺_into_these_in_ωB97M-V_eV": 2.64}, {"dissociative ionisation": "e⁻ + Ru(C6H6) → Ru + C6H6⁺ + 2 e⁻", "eV": {"ωB97M-V": 10.99, "PBE0-D3(BJ)": 10.83, "r²SCAN-D4": 10.92, "B2GP-PLYP-D3(BJ)": 11.23, "CCSD(T)": 11.28}, "agreement": "They agree on its sign, and span 0.45 eV (4% of ωB97M-V's).", "of_which_eV": {"zero-point": -0.11, "spin–orbit": -0.03}, "dissociation_energy_of_Ru(C6H6)⁺_into_these_in_ωB97M-V_eV": 4.84}, {"dissociative attachment": "e⁻ + Ru(C6H6) → Ru⁻ + C6H6", "eV": {"ωB97M-V": 0.96, "PBE0-D3(BJ)": 0.99, "r²SCAN-D4": 1.06, "B2GP-PLYP-D3(BJ)": 1.23, "CCSD(T)": 1.02}, "agreement": "They agree on its sign, and span 0.27 eV (28% of ωB97M-V's).", "of_which_eV": {"zero-point": -0.04, "spin–orbit": -0.04}, "dissociation_energy_of_Ru(C6H6)⁻_into_these_in_ωB97M-V_eV": 1.22}, {"ion pair": "e⁻ + Ru(C6H6) → Ru⁻ + C6H6⁺ + e⁻", "eV": {"ωB97M-V": 10.04, "PBE0-D3(BJ)": 10.05, "r²SCAN-D4": 10.08, "B2GP-PLYP-D3(BJ)": 10.37, "CCSD(T)": 10.25}, "agreement": "They agree on its sign, and span 0.33 eV (3% of ωB97M-V's).", "of_which_eV": {"zero-point": -0.11, "spin–orbit": -0.04}}]}], "notes": ["In ωB97M-V the lowest dissociative ionisation here is e⁻ + Ru(C6H6) → Ru⁺ + C6H6 + 2 e⁻, at 8.79 eV. It's the lowest in the other methods too."]}, "structures": [{"species": "Ru(C6H6)", "spin": "triplet", "⟨S²⟩_in_ωB97M-V": 2.02, "spins_relaxed": ["singlet", "triplet"], "electronic_energies_of_other_low_spins_over_this_one_eV": {"singlet": {"ωB97M-V": 0.32, "PBE0-D3(BJ)": 0.36, "r²SCAN-D4": 0.35, "B2GP-PLYP-D3(BJ)": 0.32, "note": "This is a mixture of spins (⟨S²⟩ is 1.01 in ωB97M-V), so the pure singlet's gap may differ much. It's probably about twice as large."}}, "in_ωB97X-D3(BJ)": {"parts": [{"part": "Ru", "count": 1, "Hirshfeld_charge_e": 0.19, "Hirshfeld_spin": 1.89}, {"part": "C6H6", "count": 1, "distances_Å": {"Ru–C": [2.227, 2.227, 2.227, 2.227, 2.227, 2.227]}, "Hirshfeld_charge_e": -0.19, "Hirshfeld_spin": 0.11}], "zero_point_energy_eV": 2.795, "atoms_Å": "Ru 0.000 0.000 0.000; C 1.947 0.556 -0.928; C 0.892 1.116 -1.708; C -0.152 0.278 -2.204; C -0.140 -1.120 -1.919; C 0.915 -1.681 -1.138; C 1.959 -0.843 -0.643; H 2.747 1.196 -0.551; H 0.885 2.186 -1.930; H -0.958 0.707 -2.803; H -0.937 -1.762 -2.301; H 0.925 -2.752 -0.923; H 2.768 -1.273 -0.049"}}, {"species": "Ru(C6H6)⁺", "spin": "doublet", "⟨S²⟩_in_ωB97M-V": 0.76, "spins_relaxed": ["doublet", "quartet"], "electronic_energies_of_other_low_spins_over_this_one_eV": {"quartet": {"ωB97M-V": 0.37, "PBE0-D3(BJ)": 0.41, "r²SCAN-D4": 0.47, "B2GP-PLYP-D3(BJ)": 0.52}}, "starts_relaxed": {"by the learned potential": 22, "by DFT": 3}, "in_ωB97X-D3(BJ)": {"parts": [{"part": "Ru", "count": 1, "Hirshfeld_charge_e": 0.56, "Hirshfeld_spin": 0.91}, {"part": "C6H6", "count": 1, "distances_Å": {"Ru–C": [2.146, 2.146, 2.254, 2.254, 2.258, 2.258]}, "Hirshfeld_charge_e": 0.44, "Hirshfeld_spin": 0.09}], "zero_point_energy_eV": 2.84, "atoms_Å": "Ru 0.000 0.000 0.000; C -1.230 -0.199 1.883; C 0.079 -0.629 2.163; C 1.177 0.211 1.782; C 0.981 1.552 1.315; C -0.327 1.979 1.028; C -1.410 1.060 1.222; H -2.088 -0.847 2.072; H 0.268 -1.621 2.578; H 2.197 -0.165 1.902; H 1.842 2.187 1.094; H -0.513 2.957 0.579; H -2.414 1.349 0.899"}}, {"species": "Ru(C6H6)⁻", "spin": "quartet", "⟨S²⟩_in_ωB97M-V": 3.78, "spins_relaxed": ["doublet", "quartet"], "electronic_energies_of_other_low_spins_over_this_one_eV": {"doublet": {"ωB97M-V": 0.24, "PBE0-D3(BJ)": 0.35, "r²SCAN-D4": 0.46, "B2GP-PLYP-D3(BJ)": 0.4, "note": "This is a mixture of spins (⟨S²⟩ is 1.78 in ωB97M-V), so the pure doublet's gap may differ much."}}, "starts_relaxed": {"by the learned potential": 28, "by DFT": 4}, "in_ωB97X-D3(BJ)": {"parts": [{"part": "Ru", "count": 1, "Hirshfeld_charge_e": -0.38, "Hirshfeld_spin": 2.79}, {"part": "C6H6", "count": 1, "distances_Å": {"Ru–C": [2.227, 2.228, 2.228, 2.23, 2.23, 2.231]}, "Hirshfeld_charge_e": -0.61, "Hirshfeld_spin": 0.21}], "zero_point_energy_eV": 2.746, "atoms_Å": "Ru 0.000 0.000 0.000; C 1.951 0.553 -0.930; C 0.897 1.122 -1.706; C -0.151 0.291 -2.204; C -0.145 -1.109 -1.926; C 0.909 -1.678 -1.150; C 1.957 -0.847 -0.653; H 2.742 1.192 -0.530; H 0.881 2.197 -1.901; H -0.968 0.730 -2.782; H -0.959 -1.742 -2.290; H 0.902 -2.746 -0.920; H 2.753 -1.280 -0.042"}}], "notes_on_the_results": {"doubts": ["ωB97M-V is 0.48 eV from CCSD(T) for e⁻ + Ru(C6H6) → Ru⁺ + C6H6 + 2 e⁻ (and over 0.35 eV for the adiabatic electron affinity), so the main value is unsure.", "CCSD(T) is unsure, since its triples move it by 0.85 eV for e⁻ + Ru(C6H6) → Ru⁺ + C6H6 + 2 e⁻ (and over 0.6 eV for 3 more thresholds)."]}, "run_times": ["ωB97X-D3(BJ) relaxations of a neutral species, with its vibrations, and its single points in four functionals and with spin–orbit coupling, and its ions at that structure, its Hartree–Fock orbitals and its dipole in small fields, in PySCF (13 atoms): 1,230 s on 8 vCPUs (AMD EPYC).", "CCSD(T) in a quadruple-zeta basis, in PySCF, 6 runs (13 atoms): 3,977 to 8,130 s each on 16 vCPUs (AMD EPYC, Intel Xeon).", "search over the ions' shapes, conformers and spins, with the learned potential OrbMol-v2, 2 runs (12 to 13 atoms): 37 to 48 s each on 4 vCPUs (AMD EPYC).", "ωB97X-D3(BJ) relaxations of a cation, with its vibrations, and its single points in four functionals and with spin–orbit coupling, in PySCF (13 atoms): 905 s on 8 vCPUs (AMD EPYC).", "ωB97X-D3(BJ) relaxations of an anion, with its vibrations, and its single points in four functionals and with spin–orbit coupling, in PySCF (13 atoms): 1,108 s on 8 vCPUs (AMD EPYC).", "ωB97X-D3(BJ) relaxations of a neutral species, with its vibrations, and its single points in four functionals and with spin–orbit coupling, and its ions at that structure, its Hartree–Fock orbitals and its dipole in small fields, in PySCF, 2 runs (1 to 12 atoms): 232 to 692 s each on 4 vCPUs (AMD EPYC).", "CCSD(T) in a quadruple-zeta basis, in PySCF, 3 runs (1 atoms): 30 to 47 s each on 4 vCPUs (AMD EPYC).", "ωB97X-D3(BJ) relaxations of a cation, with its vibrations, and its single points in four functionals and with spin–orbit coupling, in PySCF, 2 runs (1 to 12 atoms): 106 to 923 s each on 4 vCPUs (AMD EPYC).", "ωB97X-D3(BJ) relaxations of an anion, with its vibrations, and its single points in four functionals and with spin–orbit coupling, in PySCF (1 atoms): 84 s on 4 vCPUs (AMD EPYC).", "CCSD(T) in a quadruple-zeta basis, in PySCF, 3 runs (12 atoms): 142 to 633 s each on 8 vCPUs (AMD EPYC, Intel Xeon).", "ωB97X-D3(BJ) relaxations of an anion, in PySCF (12 atoms): 112 s on 4 vCPUs (AMD EPYC)."]}